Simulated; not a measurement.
{"material": "amorphous Hf₀.₇Al₀.₃O₁.₈₅ on GaAs", "family": "amorphous insulators on silicon, germanium and other cubic channels", "design": {"channel": "GaAs", "host": "Hf", "guest": "Al", "share": 0.3, "nitrogen": 0}, "what": "one periodic stack of amorphous Hf₀.₇Al₀.₃O₁.₈₅ and GaAs(001), with two interfaces", "formula": "Al14Ga48Hf33As40O99", "method": "A stack is periodic, with two abrupt interfaces on GaAs(001), and has no native oxide, interlayer, hydrogen or fixed charge. Both of the channel's faces end in Ga. The insulator has just enough extra anions to take the electrons of the faces' cut bonds. The insulator was melted and quenched between the faces by the learned potential PET-MAD, with every mass set to 25 u, under restraints that keep the channel whole, its back bonds free of anions, the anions apart and the film unpolarised. Then r²SCAN relaxed it for up to about eight steps at one k-point, with the channel's inner planes held, and lined up the two sides by the potentials at their atoms. The insulator's edges are medians over 6 cells of the glass alone, which PET-MAD quenched and r²SCAN relaxed. They are from PBE0 with 1/ε∞ of exact exchange, in one snapshot of PET-MAD's zero-point and 300 K vibrations. The channel's edges are HSE06's at r²SCAN's lattice, with the valence edge raised as spin–orbit coupling raises r²SCAN's. The code is our DFT code, but for the channel's lattice and spin–orbit shift and the glass's ε∞, which are VASP's.", "check_against_measurements": {"summary": "This method failed its check, against internal photoemission from one group on 12 channels and photoemission from seven groups on silicon. Between channels, a change in the insulator's conduction edge over the channel's valence edge was 0.68 eV off (root mean square), where 0.5 was allowed and predicting no change gives 0.70. A change of insulator was 0.69 eV off for electrons, against 0.64, and 0.87 for holes, against 0.92. Without silica, both were about twice as far off as predicting no change. Against internal photoemission, the conduction edges of insulators other than silica lay 0.5 eV too low on silicon, on average, and 0.5 eV too high on germanium. Barriers for holes were 0.7 eV too high on average, and Al₂O₃'s and HfO₂'s on silicon 0.9 to 2.3 eV too high. Nine of the alloy channels weren't compared, SiGe among them. The channel's gap, which the barrier for electrons subtracts, is unchecked, as are the density, the permittivity and the bonds.", "properties": {}}, "caveats": ["The potential feels no long-range field, and it sets where the ions near the interface end up, and so the interface's dipole. Melting eight pairs again in r²SCAN moved their mean barriers by up to 0.7 eV, and the standard errors leave that out.", "A stack has a gap if r²SCAN gives it over 0.3 eV at its one k-point. The others are averaged in, and the mean is unsound if they are the majority.", "By our own rule, a cell is partly crystallised if its cations' strongest Bragg peak is over half a perfect crystal's. Glassy ones have 0.15 to 0.4 of it, and some lie between.", "The hybrid's gaps of these glasses can miss those of real films by about 2 eV either way. Silica's is 9.9 eV against a measured 8.9 (Afanas'ev and Stesmans, 2000)."], "this_stack": {"electron_barrier_ev": 1.751, "hole_barrier_ev": 3.394, "r2scan_gap_at_one_k_point_ev": 1.444}, "mean_of_all_stacks": {"electron_barrier_ev": 2.149, "hole_barrier_ev": 2.997, "percent_with_a_gap": 100.0}, "partly_crystallised": false, "strongest_bragg_peak_of_the_cations": 0.171, "mean_atom_of_the_channel_faces": {"bonds_to_insulator_anions": 2.062, "bonds_to_insulator_cations": 0.0, "bonds_along_the_face": 0.0, "share_with_under_four_bonds": 0.0}, "largest_force_left_ev_angstrom": 0.116, "quench_ps": 13.8, "structure_from_learned_potential": {"lattice_angstrom": [[11.336, 0.0, 0.0], [0.0, 11.336, 0.0], [0.0, 0.0, 31.243]], "sites_fractional": [["Ga", 0.0188, 0.0341, 0.4599], ["Ga", 0.2493, 0.2532, 0.4515], ["Ga", 0.9608, 0.4681, 0.4478], ["Ga", 0.2473, 0.726, 0.4773], ["Ga", 0.5551, 0.0289, 0.4582], ["Ga", 0.7426, 0.2435, 0.4447], ["Ga", 0.5316, 0.5289, 0.4501], ["Ga", 0.7321, 0.7262, 0.454], ["As", 0.1234, 0.3781, 0.4074], ["As", 0.3873, 0.1241, 0.4138], ["As", 0.1226, 0.8657, 0.4218], ["As", 0.3732, 0.6377, 0.4145], ["As", 0.6209, 0.3791, 0.4045], ["As", 0.8821, 0.1213, 0.4068], ["As", 0.6273, 0.8743, 0.4085], ["As", 0.8683, 0.6226, 0.4071], ["Ga", 0.0022, 0.2497, 0.3617], ["Ga", 0.2505, 0.995, 0.3694], ["Ga", 0.003, 0.7544, 0.3664], ["Ga", 0.2526, 0.5074, 0.3647], ["Ga", 0.4954, 0.2477, 0.3629], ["Ga", 0.7519, 0.996, 0.3629], ["Ga", 0.4973, 0.7567, 0.3639], ["Ga", 0.7482, 0.4993, 0.3607], ["As", 0.125, 0.125, 0.3175], ["As", 0.375, 0.375, 0.3175], ["As", 0.125, 0.625, 0.3175], ["As", 0.375, 0.875, 0.3175], ["As", 0.625, 0.125, 0.3175], ["As", 0.875, 0.375, 0.3175], ["As", 0.625, 0.625, 0.3175], ["As", 0.875, 0.875, 0.3175], ["Ga", 0.0, 0.0, 0.2721], ["Ga", 0.25, 0.25, 0.2721], ["Ga", 0.0, 0.5, 0.2721], ["Ga", 0.25, 0.75, 0.2721], ["Ga", 0.5, 0.0, 0.2721], ["Ga", 0.75, 0.25, 0.2721], ["Ga", 0.5, 0.5, 0.2721], ["Ga", 0.75, 0.75, 0.2721], ["As", 0.125, 0.375, 0.2268], ["As", 0.375, 0.125, 0.2268], ["As", 0.125, 0.875, 0.2268], ["As", 0.375, 0.625, 0.2268], ["As", 0.625, 0.375, 0.2268], ["As", 0.875, 0.125, 0.2268], ["As", 0.625, 0.875, 0.2268], ["As", 0.875, 0.625, 0.2268], ["Ga", 0.0, 0.25, 0.1814], ["Ga", 0.25, 0.0, 0.1814], ["Ga", 0.0, 0.75, 0.1814], ["Ga", 0.25, 0.5, 0.1814], ["Ga", 0.5, 0.25, 0.1814], ["Ga", 0.75, 0.0, 0.1814], ["Ga", 0.5, 0.75, 0.1814], ["Ga", 0.75, 0.5, 0.1814], ["As", 0.125, 0.125, 0.1361], ["As", 0.375, 0.375, 0.1361], ["As", 0.125, 0.625, 0.1361], ["As", 0.375, 0.875, 0.1361], ["As", 0.625, 0.125, 0.1361], ["As", 0.875, 0.375, 0.1361], ["As", 0.625, 0.625, 0.1361], ["As", 0.875, 0.875, 0.1361], ["Ga", 0.002, 0.9979, 0.092], ["Ga", 0.2573, 0.248, 0.09], ["Ga", 0.0023, 0.4975, 0.0904], ["Ga", 0.2556, 0.7447, 0.094], ["Ga", 0.504, 0.9981, 0.088], ["Ga", 0.7536, 0.2466, 0.0889], ["Ga", 0.5015, 0.4978, 0.0888], ["Ga", 0.7469, 0.75, 0.0887], ["As", 0.1424, 0.3841, 0.0449], ["As", 0.3678, 0.1161, 0.0422], ["As", 0.1275, 0.8663, 0.0524], ["As", 0.3814, 0.6357, 0.0464], ["As", 0.6242, 0.3664, 0.0404], ["As", 0.8864, 0.1198, 0.044], ["As", 0.6382, 0.882, 0.0402], ["As", 0.8692, 0.6148, 0.045], ["Ga", 0.0131, 0.257, 0.0053], ["Ga", 0.2489, 0.9636, 0.0003], ["Ga", 0.0027, 0.745, 0.0084], ["Ga", 0.2334, 0.5456, 0.0011], ["Ga", 0.5198, 0.2101, 0.9992], ["Ga", 0.7711, 0.004, 0.9912], ["Ga", 0.4806, 0.7867, 1.0], ["Ga", 0.7801, 0.4641, 0.9988], ["O", 0.3148, 0.1033, 0.6524], ["Al", 0.6855, 0.4464, 0.8974], ["Hf", 0.6852, 0.7563, 0.7536], ["O", 0.0415, 0.4928, 0.9051], ["Al", 0.3795, 0.9453, 0.5315], ["Hf", 0.0808, 0.6638, 0.7874], ["Hf", 0.3835, 0.759, 0.7288], ["O", 0.2726, 0.7197, 0.6143], ["O", 0.2914, 0.9162, 0.7353], ["O", 0.8157, 0.3071, 0.6342], ["O", 0.1131, 0.6463, 0.9797], ["O", 0.0554, 0.06, 0.8858], ["Hf", 0.8708, 0.3737, 0.5348], ["O", 0.549, 0.6166, 0.6192], ["O", 0.987, 0.0574, 0.5182], ["O", 0.7273, 0.8826, 0.8081], ["Al", 0.3812, 0.3428, 0.604], ["O", 0.6651, 0.6609, 0.7003], ["Hf", 0.14, 0.6389, 0.912], ["O", 0.2539, 0.2429, 0.5943], ["O", 0.7601, 0.1037, 0.8484], ["Hf", 0.9763, 0.9275, 0.9259], ["Hf", 0.1569, 0.6586, 0.6607], ["Hf", 0.9258, 0.4598, 0.6413], ["O", 0.9064, 0.4562, 0.7073], ["O", 0.7787, 0.4666, 0.8524], ["Al", 0.8697, 0.072, 0.5554], ["Al", 0.214, 0.8937, 0.7863], ["Hf", 0.6229, 0.1226, 0.9111], ["Hf", 0.3218, 0.4368, 0.7181], ["O", 0.8212, 0.3787, 0.7789], ["O", 0.1597, 0.0299, 0.5832], ["O", 0.62, 0.9562, 0.8928], ["O", 0.6368, 0.1093, 0.9759], ["O", 0.0581, 0.7433, 0.5575], ["O", 0.0245, 0.2969, 0.5459], ["Hf", 0.6321, 0.9627, 0.6674], ["O", 0.9174, 0.6876, 0.8179], ["O", 0.6839, 0.4156, 0.5615], ["O", 0.9083, 0.269, 0.866], ["O", 0.7175, 0.1054, 0.6464], ["O", 0.4251, 0.6347, 0.8466], ["Hf", 0.7296, 0.4918, 0.716], ["Hf", 0.7381, 0.2852, 0.8261], ["O", 0.8983, 0.3557, 0.9838], ["O", 0.6012, 0.8622, 0.6133], ["O", 0.3637, 0.925, 0.5901], ["O", 0.2913, 0.5327, 0.9446], ["O", 0.2669, 0.1589, 0.8911], ["Hf", 0.9906, 0.3565, 0.7522], ["O", 0.6385, 0.6156, 0.484], ["O", 0.8992, 0.0133, 0.7846], ["O", 0.846, 0.3556, 0.4709], ["Hf", 0.6609, 0.8478, 0.5428], ["Hf", 0.1931, 0.2559, 0.6593], ["Al", 0.3028, 0.7306, 0.8417], ["O", 0.7806, 0.4794, 0.9385], ["O", 0.3191, 0.384, 0.6545], ["O", 0.3768, 0.2672, 0.7259], ["O", 0.7526, 0.9783, 0.5618], ["O", 0.7798, 0.8453, 0.6613], ["O", 0.37, 0.8842, 0.978], ["O", 0.8677, 0.798, 0.7472], ["Hf", 0.548, 0.2326, 0.7474], ["Al", 0.7401, 0.9462, 0.8608], ["Hf", 0.7274, 0.6812, 0.6342], ["O", 0.9114, 0.6584, 0.6521], ["Hf", 0.9473, 0.1115, 0.8415], ["O", 0.0931, 0.8211, 0.6452], ["O", 0.7694, 0.8285, 0.4952], ["O", 0.8946, 0.9158, 0.8607], ["O", 0.8203, 0.0282, 0.934], ["Al", 0.9064, 0.8447, 0.8044], ["O", 0.3089, 0.6168, 0.6965], ["O", 0.0766, 0.6901, 0.7187], ["O", 0.3312, 0.0931, 0.5377], ["O", 0.9112, 0.5005, 0.5786], ["O", 0.4794, 0.2387, 0.942], ["O", 0.1362, 0.0119, 0.9586], ["O", 0.1462, 0.1387, 0.473], ["Hf", 0.0399, 0.0808, 0.7457], ["O", 0.0356, 0.7737, 0.9109], ["O", 0.0613, 0.2492, 0.9452], ["O", 0.9441, 0.0824, 0.6043], ["O", 0.5147, 0.7543, 0.767], ["O", 0.9797, 0.5132, 0.5039], ["O", 0.0303, 0.2945, 0.6464], ["O", 0.4634, 0.8378, 0.6781], ["Hf", 0.4599, 0.4655, 0.8287], ["O", 0.2965, 0.7324, 0.9006], ["Al", 0.1442, 0.1327, 0.9232], ["O", 0.6792, 0.9339, 0.7296], ["O", 0.6498, 0.1467, 0.4758], ["O", 0.4917, 0.7332, 0.5509], ["Hf", 0.6779, 0.2662, 0.5968], ["O", 0.4652, 0.4868, 0.5009], ["O", 0.5462, 0.4985, 0.8906], ["O", 0.1551, 0.3899, 0.7197], ["O", 0.7925, 0.2124, 0.5508], ["O", 0.1652, 0.6454, 0.8442], ["O", 0.6062, 0.3712, 0.7156], ["O", 0.507, 0.2558, 0.6051], ["Al", 0.8516, 0.539, 0.8088], ["O", 0.5759, 0.3378, 0.8059], ["Hf", 0.4266, 0.6171, 0.916], ["O", 0.0195, 0.2128, 0.7937], ["O", 0.3853, 0.4918, 0.7725], ["Hf", 0.0683, 0.5752, 0.5545], ["O", 0.3141, 0.8946, 0.8336], ["O", 0.1847, 0.0494, 0.794], ["O", 0.4242, 0.1058, 0.7804], ["O", 0.5284, 0.6898, 0.9565], ["Hf", 0.1716, 0.8525, 0.5853], ["O", 0.6794, 0.2897, 0.8904], ["O", 0.1, 0.532, 0.6215], ["O", 0.3602, 0.3675, 0.863], ["Al", 0.3938, 0.2498, 0.8962], ["O", 0.5202, 0.9411, 0.5085], ["O", 0.9657, 0.9932, 0.6951], ["O", 0.0643, 0.8492, 0.7916], ["O", 0.006, 0.5007, 0.7911], ["O", 0.5244, 0.0931, 0.7026], ["O", 0.1746, 0.1457, 0.7113], ["O", 0.7486, 0.5081, 0.6508], ["Hf", 0.3489, 0.0802, 0.7159], ["Hf", 0.3393, 0.0685, 0.8335], ["Hf", 0.8935, 0.1519, 0.6559], ["Hf", 0.1439, 0.1719, 0.5369], ["Hf", 0.4502, 0.7635, 0.6144], ["O", 0.2577, 0.3237, 0.5061], ["O", 0.3893, 0.4673, 0.5725], ["Hf", 0.5699, 0.5689, 0.552], ["O", 0.7353, 0.5906, 0.7738], ["O", 0.7167, 0.6828, 0.5691], ["O", 0.9157, 0.8634, 0.9816], ["O", 0.2618, 0.736, 0.7815], ["O", 0.479, 0.1402, 0.8676], ["O", 0.6968, 0.1597, 0.7726], ["O", 0.2653, 0.8418, 0.5198], ["Al", 0.3239, 0.4595, 0.5208], ["Hf", 0.9409, 0.8128, 0.6879], ["Al", 0.3102, 0.081, 0.5957], ["O", 0.9387, 0.2075, 0.7189], ["Hf", 0.9352, 0.3719, 0.9189], ["Al", 0.7429, 0.0127, 0.772], ["O", 0.2209, 0.5821, 0.5147]]}, "structure_after_r2scan": {"lattice_angstrom": [[11.336, 0.0, 0.0], [0.0, 11.336, 0.0], [0.0, 0.0, 31.243]], "sites_fractional": [["Ga", 0.0164, 0.0283, 0.4592], ["Ga", 0.2458, 0.2483, 0.4508], ["Ga", 0.9589, 0.464, 0.4468], ["Ga", 0.2438, 0.7227, 0.4765], ["Ga", 0.5518, 0.0252, 0.4572], ["Ga", 0.7405, 0.2396, 0.4436], ["Ga", 0.5291, 0.5266, 0.4488], ["Ga", 0.7302, 0.7226, 0.4533], ["As", 0.1221, 0.3758, 0.407], ["As", 0.3857, 0.1217, 0.4135], ["As", 0.1214, 0.8619, 0.4213], ["As", 0.3715, 0.637, 0.4139], ["As", 0.6198, 0.3773, 0.4042], ["As", 0.8816, 0.1183, 0.4062], ["As", 0.6267, 0.8717, 0.408], ["As", 0.8686, 0.621, 0.4069], ["Ga", 0.0005, 0.2483, 0.3615], ["Ga", 0.2498, 0.9939, 0.3689], ["Ga", 0.0022, 0.7529, 0.3658], ["Ga", 0.2519, 0.5057, 0.3645], ["Ga", 0.4945, 0.2465, 0.3626], ["Ga", 0.7508, 0.9951, 0.3626], ["Ga", 0.497, 0.7552, 0.3635], ["Ga", 0.7476, 0.4986, 0.3607], ["As", 0.125, 0.125, 0.3175], ["As", 0.375, 0.375, 0.3175], ["As", 0.125, 0.625, 0.3175], ["As", 0.375, 0.875, 0.3175], ["As", 0.625, 0.125, 0.3175], ["As", 0.875, 0.375, 0.3175], ["As", 0.625, 0.625, 0.3175], ["As", 0.875, 0.875, 0.3175], ["Ga", 0.0, 0.0, 0.2721], ["Ga", 0.25, 0.25, 0.2721], ["Ga", 0.0, 0.5, 0.2721], ["Ga", 0.25, 0.75, 0.2721], ["Ga", 0.5, 0.0, 0.2721], ["Ga", 0.75, 0.25, 0.2721], ["Ga", 0.5, 0.5, 0.2721], ["Ga", 0.75, 0.75, 0.2721], ["As", 0.125, 0.375, 0.2268], ["As", 0.375, 0.125, 0.2268], ["As", 0.125, 0.875, 0.2268], ["As", 0.375, 0.625, 0.2268], ["As", 0.625, 0.375, 0.2268], ["As", 0.875, 0.125, 0.2268], ["As", 0.625, 0.875, 0.2268], ["As", 0.875, 0.625, 0.2268], ["Ga", 0.0, 0.25, 0.1814], ["Ga", 0.25, 0.0, 0.1814], ["Ga", 0.0, 0.75, 0.1814], ["Ga", 0.25, 0.5, 0.1814], ["Ga", 0.5, 0.25, 0.1814], ["Ga", 0.75, 0.0, 0.1814], ["Ga", 0.5, 0.75, 0.1814], ["Ga", 0.75, 0.5, 0.1814], ["As", 0.125, 0.125, 0.1361], ["As", 0.375, 0.375, 0.1361], ["As", 0.125, 0.625, 0.1361], ["As", 0.375, 0.875, 0.1361], ["As", 0.625, 0.125, 0.1361], ["As", 0.875, 0.375, 0.1361], ["As", 0.625, 0.625, 0.1361], ["As", 0.875, 0.875, 0.1361], ["Ga", 0.0002, 0.9997, 0.0918], ["Ga", 0.2555, 0.2496, 0.09], ["Ga", 0.0011, 0.4983, 0.0902], ["Ga", 0.2543, 0.7463, 0.0933], ["Ga", 0.5021, 0.9991, 0.0879], ["Ga", 0.7517, 0.248, 0.0885], ["Ga", 0.5004, 0.4988, 0.0886], ["Ga", 0.7456, 0.7514, 0.0886], ["As", 0.1419, 0.3866, 0.0443], ["As", 0.3635, 0.1163, 0.0419], ["As", 0.1243, 0.8672, 0.0518], ["As", 0.3811, 0.6371, 0.0454], ["As", 0.6202, 0.3671, 0.0398], ["As", 0.8836, 0.1208, 0.0434], ["As", 0.6351, 0.8832, 0.0397], ["As", 0.8665, 0.6154, 0.0448], ["Ga", 0.01, 0.2601, 0.0057], ["Ga", 0.245, 0.9646, 0.9995], ["Ga", 0.9984, 0.7465, 0.0078], ["Ga", 0.2305, 0.5489, 0.0003], ["Ga", 0.514, 0.2117, 0.9984], ["Ga", 0.7659, 0.0073, 0.9907], ["Ga", 0.4776, 0.7888, 0.9984], ["Ga", 0.776, 0.4657, 0.9982], ["O", 0.3064, 0.1006, 0.6505], ["Al", 0.6778, 0.4455, 0.8963], ["Hf", 0.6774, 0.7552, 0.7522], ["O", 0.0337, 0.4943, 0.905], ["Al", 0.3741, 0.9427, 0.5303], ["Hf", 0.0722, 0.6628, 0.7867], ["Hf", 0.374, 0.7595, 0.7277], ["O", 0.2657, 0.7179, 0.6131], ["O", 0.2811, 0.9161, 0.7344], ["O", 0.8065, 0.3052, 0.6327], ["O", 0.1096, 0.6485, 0.9792], ["O", 0.0455, 0.0636, 0.8857], ["Hf", 0.8647, 0.3706, 0.5333], ["O", 0.5411, 0.6123, 0.6179], ["O", 0.9807, 0.0537, 0.5172], ["O", 0.7198, 0.8818, 0.8073], ["Al", 0.3731, 0.3407, 0.6027], ["O", 0.6564, 0.6609, 0.6988], ["Hf", 0.1345, 0.6399, 0.9116], ["O", 0.2462, 0.2407, 0.5929], ["O", 0.7514, 0.1034, 0.8471], ["Hf", 0.9705, 0.9284, 0.9257], ["Hf", 0.1503, 0.6566, 0.6595], ["Hf", 0.9164, 0.4573, 0.64], ["O", 0.8961, 0.4534, 0.7058], ["O", 0.7663, 0.4668, 0.8503], ["Al", 0.863, 0.0691, 0.5544], ["Al", 0.2038, 0.893, 0.7853], ["Hf", 0.6145, 0.1223, 0.9104], ["Hf", 0.3124, 0.4356, 0.7169], ["O", 0.8109, 0.3782, 0.7774], ["O", 0.154, 0.0263, 0.5816], ["O", 0.6143, 0.9556, 0.8928], ["O", 0.6318, 0.1126, 0.9752], ["O", 0.0529, 0.7396, 0.5559], ["O", 0.0184, 0.2938, 0.544], ["Hf", 0.6242, 0.9601, 0.6666], ["O", 0.9073, 0.6876, 0.8168], ["O", 0.6772, 0.4123, 0.5598], ["O", 0.8996, 0.2695, 0.866], ["O", 0.7101, 0.1023, 0.6453], ["O", 0.4167, 0.6339, 0.8447], ["Hf", 0.72, 0.4912, 0.7145], ["Hf", 0.7273, 0.2852, 0.8245], ["O", 0.8961, 0.3598, 0.9844], ["O", 0.5968, 0.8549, 0.6129], ["O", 0.359, 0.9228, 0.5886], ["O", 0.2875, 0.5354, 0.9436], ["O", 0.2577, 0.1574, 0.8898], ["Hf", 0.9805, 0.3563, 0.7513], ["O", 0.6356, 0.6122, 0.4828], ["O", 0.8904, 0.0123, 0.7835], ["O", 0.8438, 0.3527, 0.4693], ["Hf", 0.6561, 0.8444, 0.5415], ["Hf", 0.1853, 0.2541, 0.658], ["Al", 0.2946, 0.7296, 0.8402], ["O", 0.7741, 0.4759, 0.9374], ["O", 0.3098, 0.3833, 0.6528], ["O", 0.3669, 0.2647, 0.723], ["O", 0.7457, 0.9757, 0.5613], ["O", 0.7726, 0.8448, 0.6609], ["O", 0.3664, 0.8864, 0.9768], ["O", 0.8596, 0.7983, 0.7459], ["Hf", 0.5368, 0.2317, 0.7465], ["Al", 0.7329, 0.9461, 0.8601], ["Hf", 0.7194, 0.6812, 0.633], ["O", 0.901, 0.657, 0.6509], ["Hf", 0.9387, 0.1128, 0.841], ["O", 0.0849, 0.8179, 0.6435], ["O", 0.7652, 0.826, 0.4945], ["O", 0.8873, 0.9165, 0.86], ["O", 0.8153, 0.0305, 0.9336], ["Al", 0.8975, 0.8447, 0.8035], ["O", 0.3021, 0.6163, 0.6955], ["O", 0.0693, 0.6895, 0.7173], ["O", 0.3259, 0.0903, 0.5362], ["O", 0.9051, 0.4965, 0.5772], ["O", 0.4697, 0.2364, 0.9411], ["O", 0.1303, 0.0113, 0.9578], ["O", 0.1423, 0.1338, 0.4718], ["Hf", 0.0303, 0.081, 0.7445], ["O", 0.031, 0.7748, 0.9105], ["O", 0.0567, 0.2509, 0.9453], ["O", 0.9376, 0.0821, 0.6032], ["O", 0.5063, 0.7537, 0.765], ["O", 0.974, 0.512, 0.5027], ["O", 0.0222, 0.2931, 0.6457], ["O", 0.4534, 0.8383, 0.6767], ["Hf", 0.4501, 0.4635, 0.8282], ["O", 0.2897, 0.7338, 0.8988], ["Al", 0.1366, 0.133, 0.9229], ["O", 0.6713, 0.9337, 0.7287], ["O", 0.6474, 0.1422, 0.4743], ["O", 0.4863, 0.7303, 0.5498], ["Hf", 0.6702, 0.2628, 0.5949], ["O", 0.4604, 0.4845, 0.4994], ["O", 0.5384, 0.4984, 0.8894], ["O", 0.1463, 0.3888, 0.7192], ["O", 0.7866, 0.2094, 0.5493], ["O", 0.157, 0.6443, 0.8431], ["O", 0.5954, 0.3718, 0.7153], ["O", 0.4991, 0.2542, 0.6038], ["Al", 0.842, 0.5395, 0.8076], ["O", 0.565, 0.3365, 0.8047], ["Hf", 0.4215, 0.6205, 0.9145], ["O", 0.008, 0.2136, 0.7924], ["O", 0.3731, 0.4855, 0.7721], ["Hf", 0.0619, 0.5718, 0.5534], ["O", 0.3053, 0.8941, 0.8317], ["O", 0.1702, 0.0481, 0.7937], ["O", 0.4101, 0.1088, 0.7795], ["O", 0.5246, 0.6956, 0.9537], ["Hf", 0.165, 0.8494, 0.5839], ["O", 0.6689, 0.2892, 0.8889], ["O", 0.0917, 0.5306, 0.6208], ["O", 0.3508, 0.3641, 0.8616], ["Al", 0.3854, 0.2471, 0.895], ["O", 0.5153, 0.937, 0.5074], ["O", 0.9586, 0.9918, 0.6939], ["O", 0.055, 0.8467, 0.7906], ["O", 0.9946, 0.5013, 0.7897], ["O", 0.5162, 0.0908, 0.7017], ["O", 0.1658, 0.1433, 0.7097], ["O", 0.7393, 0.5065, 0.6495], ["Hf", 0.3404, 0.0787, 0.7137], ["Hf", 0.3272, 0.0681, 0.8327], ["Hf", 0.8848, 0.15, 0.6548], ["Hf", 0.1373, 0.168, 0.5356], ["Hf", 0.4436, 0.7598, 0.6131], ["O", 0.2526, 0.3209, 0.5049], ["O", 0.3824, 0.4647, 0.571], ["Hf", 0.564, 0.5647, 0.5509], ["O", 0.7278, 0.5905, 0.772], ["O", 0.7104, 0.6785, 0.5679], ["O", 0.9104, 0.8638, 0.981], ["O", 0.2529, 0.7351, 0.7801], ["O", 0.4697, 0.137, 0.8664], ["O", 0.6863, 0.1585, 0.7714], ["O", 0.2602, 0.8383, 0.5189], ["Al", 0.3193, 0.4564, 0.5191], ["Hf", 0.9337, 0.8113, 0.6867], ["Al", 0.3035, 0.0788, 0.5941], ["O", 0.9295, 0.2069, 0.7175], ["Hf", 0.9301, 0.3715, 0.9191], ["Al", 0.7344, 0.0119, 0.7714], ["O", 0.2161, 0.5792, 0.5135]]}, "definitions": "The barrier for holes is the channel's valence edge less the insulator's, and that for electrons is the insulator's conduction edge less the channel's. By our own rule, the glass's valence edge passes over one filled level for every 20 anions, which in oxides usually puts it 0.2 to 0.7 eV under the highest, and with nitrogen can put it further. Its conduction edge passes over up to as many empty levels that are spread over fewer than ten atoms.", "run_times": ["r²SCAN and HSE06 on the channel's crystal in our DFT code (8 atoms): 46 s on 16 vCPUs (Intel Xeon).", "melt, quench and vibrations of the glass with PET-MAD, 6 runs (114 atoms): 2,317 to 2,909 s each on 4 vCPUs (AMD EPYC).", "r²SCAN relaxation of the glass in our DFT code, 6 runs (114 atoms): 196 to 564 s each on 16 vCPUs (AMD EPYC, Intel Xeon).", "levels of the glass in our DFT code, once with HSE06 and twice with dielectric-dependent PBE0, 6 runs (114 atoms): 466 to 752 s each on 16 vCPUs (AMD EPYC).", "melt and quench of the insulator on the channel with PET-MAD, 10 runs (234 atoms): 671 to 1,952 s each on 16 vCPUs (AMD EPYC, Intel Xeon).", "r²SCAN relaxation of the stack in our DFT code, 10 runs (234 atoms): 262 to 529 s each on 16 vCPUs (AMD EPYC, Intel Xeon)."]}